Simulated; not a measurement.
{"series": "A free film of polar orthorhombic (Pca2₁) Hf0.5Zr0.5O2 with (111) faces, 5 layers of cations thick, at +3% biaxial strain", "what_changes": "what cancels the polarisation's bound charge", "about": "These values are gathered from the members' own records, and the series may have further members that aren't given here. A pair of members is compared in the methods that have both. The methods disagree on it if two put it in opposite orders, each by more than any stated margin, and it's otherwise too close to tell if one is within that margin. Signs are counted likewise. A percentage is null where the mean size is within the margin. Agreement between methods doesn't show that they're right.", "quantities": [{"quantity": "the film's gap, in eV", "methods_and_checks": [{"for": ["nothing"], "about": "Single points, in VASP unless another code is named, on r²SCAN+rVV10 structures that the learned potential PET-MAD searched, at 0 K with static nuclei. One-shot HSE06 is HSE06's energy and levels on r²SCAN+rVV10's orbitals, without self-consistency. The crystals' ionisation energies in HSE06, one-shot or self-consistent, against 9 from photoemission on oxides and GaN: 7% off on average (our mark is 10%), and 3 are too large in size; the changes between them are 71% off (mark 50%), and 24 of 27 go the right way. This missed our marks. A search with twice the effort, from another seed, found a lower form, by over 0.02 J/m², in 0 of 40 bare films that keep their phase. The largest gain was 0.00 J/m², or 0% of their mean surface energy. The records give the forms so found, but a film with no such start may have missed as much. One-shot gaps are wider than self-consistent ones by 10% in TiO2, 32% in CeO2, and within 5% of them in our other compounds that had both."}, {"for": ["1 × (OH⁻ added on the polarisation's positive face and H⁺ added on its negative one)"], "about": "Single points, in VASP unless another code is named, on r²SCAN+rVV10 structures that the learned potential PET-MAD searched, at 0 K with static nuclei. One-shot HSE06 is HSE06's energy and levels on r²SCAN+rVV10's orbitals, without self-consistency. The crystals' ionisation energies in HSE06, one-shot or self-consistent, against 9 from photoemission on oxides and GaN: 7% off on average (our mark is 10%), and 3 are too large in size; the changes between them are 71% off (mark 50%), and 24 of 27 go the right way. This missed our marks. A search with twice the effort, from another seed, found a lower form, by over 0.02 J/m², in 3 of 34 films with an ending or moved ions that keep their phase. The largest gain was 0.09 J/m², or 8% of their mean surface energy. The records give the forms so found, but a film with no such start may have missed as much. With hydrogen on the faces, the levels depend on which of several nearly tied arrangements is lowest. In 33 of our first 94 watered films with several forms, those within 0.1 eV of each other differed by over 0.5 eV in the vacuum's step, and by up to 1.9 eV, or 30% of an ionisation energy. One-shot gaps are wider than self-consistent ones by 10% in TiO2, 32% in CeO2, and within 5% of them in our other compounds that had both."}], "members": [{"member": "nothing", "note": "Its faces have over 11 μC/cm² of uncancelled charge.", "r²SCAN+rVV10": 3.75, "one-shot HSE06": 4.95}, {"member": "1 × (OH⁻ added on the polarisation's positive face and H⁺ added on its negative one)", "note": "Its faces have over 11 μC/cm² of uncancelled charge.", "r²SCAN+rVV10": 4.25, "one-shot HSE06": 5.48}], "agreement": {"margin": 0.05, "one-shot HSE06 against r²SCAN+rVV10": {"on_each_member's_sign": {"agree": 2, "disagree": 0}, "on_each_pair's_order": {"agree": 1, "disagree": 0}, "mean_difference": 1.22, "mean_absolute_difference_as_percent_of_the_mean_size": 30.4, "mean_absolute_difference_in_changes_between_members_as_percent_of_their_mean_size": 6.0}}}, {"quantity": "the vacuum's level beside the polarisation's negative face, over that beside its positive one, in eV", "methods_and_checks": [{"for": ["nothing"], "about": "Single points, in VASP unless another code is named, on r²SCAN+rVV10 structures that the learned potential PET-MAD searched, at 0 K with static nuclei. One-shot HSE06 is HSE06's energy and levels on r²SCAN+rVV10's orbitals, without self-consistency. It hasn't been checked against measurements. A search with twice the effort, from another seed, found a lower form, by over 0.02 J/m², in 0 of 40 bare films that keep their phase. The largest gain was 0.00 J/m², or 0% of their mean surface energy. The records give the forms so found, but a film with no such start may have missed as much."}, {"for": ["1 × (OH⁻ added on the polarisation's positive face and H⁺ added on its negative one)"], "about": "Single points, in VASP unless another code is named, on r²SCAN+rVV10 structures that the learned potential PET-MAD searched, at 0 K with static nuclei. One-shot HSE06 is HSE06's energy and levels on r²SCAN+rVV10's orbitals, without self-consistency. It hasn't been checked against measurements. A search with twice the effort, from another seed, found a lower form, by over 0.02 J/m², in 3 of 34 films with an ending or moved ions that keep their phase. The largest gain was 0.09 J/m², or 8% of their mean surface energy. The records give the forms so found, but a film with no such start may have missed as much. With hydrogen on the faces, the levels depend on which of several nearly tied arrangements is lowest. In 33 of our first 94 watered films with several forms, those within 0.1 eV of each other differed by over 0.5 eV in the vacuum's step, and by up to 1.9 eV, or 30% of an ionisation energy."}], "members": [{"member": "nothing", "note": "Its faces have over 11 μC/cm² of uncancelled charge.", "r²SCAN+rVV10": 0.53, "r²SCAN": 0.53, "PBEsol": 0.47, "LDA": 0.47}, {"member": "1 × (OH⁻ added on the polarisation's positive face and H⁺ added on its negative one)", "note": "Its faces have over 11 μC/cm² of uncancelled charge.", "r²SCAN+rVV10": -0.93, "r²SCAN": -0.94, "PBEsol": -0.86, "LDA": -0.85}], "agreement": {"margin": 0.05, "all methods": {"on_each_member's_sign": {"agree": 2, "disagree": 0}, "on_each_pair's_order": {"agree": 1, "disagree": 0}}, "r²SCAN against r²SCAN+rVV10": {"on_each_member's_sign": {"agree": 2, "disagree": 0}, "on_each_pair's_order": {"agree": 1, "disagree": 0}, "mean_difference": -0.005, "mean_absolute_difference_as_percent_of_the_mean_size": 0.7, "mean_absolute_difference_in_changes_between_members_as_percent_of_their_mean_size": 0.7}, "PBEsol against r²SCAN+rVV10": {"on_each_member's_sign": {"agree": 2, "disagree": 0}, "on_each_pair's_order": {"agree": 1, "disagree": 0}, "mean_difference": 0.005, "mean_absolute_difference_as_percent_of_the_mean_size": 8.9, "mean_absolute_difference_in_changes_between_members_as_percent_of_their_mean_size": 8.9}, "LDA against r²SCAN+rVV10": {"on_each_member's_sign": {"agree": 2, "disagree": 0}, "on_each_pair's_order": {"agree": 1, "disagree": 0}, "mean_difference": 0.01, "mean_absolute_difference_as_percent_of_the_mean_size": 9.6, "mean_absolute_difference_in_changes_between_members_as_percent_of_their_mean_size": 9.6}}}, {"quantity": "the polar shift in the film's middle, as a percentage of the crystal's", "methods_and_checks": [{"for": ["nothing"], "about": "Single points, in VASP unless another code is named, on r²SCAN+rVV10 structures that the learned potential PET-MAD searched, at 0 K with static nuclei. One-shot HSE06 is HSE06's energy and levels on r²SCAN+rVV10's orbitals, without self-consistency. It hasn't been checked against measurements. A search with twice the effort, from another seed, found a lower form, by over 0.02 J/m², in 0 of 40 bare films that keep their phase. The largest gain was 0.00 J/m², or 0% of their mean surface energy. The records give the forms so found, but a film with no such start may have missed as much."}, {"for": ["1 × (OH⁻ added on the polarisation's positive face and H⁺ added on its negative one)"], "about": "Single points, in VASP unless another code is named, on r²SCAN+rVV10 structures that the learned potential PET-MAD searched, at 0 K with static nuclei. One-shot HSE06 is HSE06's energy and levels on r²SCAN+rVV10's orbitals, without self-consistency. It hasn't been checked against measurements. A search with twice the effort, from another seed, found a lower form, by over 0.02 J/m², in 3 of 34 films with an ending or moved ions that keep their phase. The largest gain was 0.09 J/m², or 8% of their mean surface energy. The records give the forms so found, but a film with no such start may have missed as much. With hydrogen on the faces, the levels depend on which of several nearly tied arrangements is lowest. In 33 of our first 94 watered films with several forms, those within 0.1 eV of each other differed by over 0.5 eV in the vacuum's step, and by up to 1.9 eV, or 30% of an ionisation energy."}], "members": [{"member": "nothing", "note": "Its faces have over 11 μC/cm² of uncancelled charge.", "r²SCAN+rVV10": 66.0}, {"member": "1 × (OH⁻ added on the polarisation's positive face and H⁺ added on its negative one)", "note": "Its faces have over 11 μC/cm² of uncancelled charge.", "r²SCAN+rVV10": 112.0}]}]}